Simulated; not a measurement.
{"formula": "PdCu2Ag", "space_group": "Cmmm", "property": "plasma frequency and Fermi velocity", "method": {"name": "r²SCAN", "program": "The DFT code and BoltzTraP2 26.3.1", "known_error": "In our tests on 28 metals, its plasma frequencies missed the measured ones by 13% in the median and were mostly too high, most of all in the magnets Fe and FeSn, at 1.7 and 2.6 times the measured."}, "notes": ["BoltzTraP2 interpolated the bands from 1428 irreducible k-points. The sums over the Fermi surface are at 300 K, without spin–orbit coupling. The plasma frequency is Drude's, unscreened. All electrons are taken to have one mean free path λ, which isn't calculated. Correlations that make electrons heavier are left out."], "structure": {"cell": {"a": 5.62, "b": 6.903, "c": 2.836}, "sites": [["Pd", "2a", 0, 0, 0], ["Cu", "4f", 0.25, 0.25, 0.5], ["Ag", "2b", 0.5, 0, 0]], "relaxed_in": "r²SCAN", "starting_structure": "a calculated one from the Alexandria database"}, "values": {"plasma_frequency_eV": 6.82, "rms_fermi_velocity_1e5_m_per_s": 9.76, "resistivity_times_mean_free_path_1e-16_ohm_m2": 10.5, "lowest_plasma_frequency_eV": 6.41, "highest_plasma_frequency_eV": 7.5, "resistivity_times_mean_free_path_along_best_axis_1e-16_ohm_m2": 9.09, "resistivity_times_mean_free_path_along_worst_axis_1e-16_ohm_m2": 11.8}, "ground_state": {"method": "r²SCAN", "program": "dft", "energy_above_hull_meV_per_atom": 61, "magnetic_order": "none"}, "notes_on_the_results": {"notes": ["The plasma frequency is 7.50 eV along b, 6.51 along c and 6.41 along a, with a root mean square of 6.82. On their own k-mesh, these sums have 0.26 states per eV and atom at the Fermi level.", "The resistivity times λ is 9.09 × 10⁻¹⁶ Ω m² along b, 11.0 along c and 11.8 along a, with a harmonic mean of 10.5."]}, "run_times": {"this_property": ["r²SCAN single point with band energies, 4 runs (4 atoms, 784 k-points): from 12 s (bands at 225 k-points) to 17 s (bands at 320 k-points) on 4 vCPUs (AMD EPYC), summing to 57 s.", "r²SCAN single point with band energies (4 atoms, 784 k-points, bands at 1,428 k-points): 9 s on 16 vCPUs (AMD EPYC).", "BoltzTraP2, band interpolation and Boltzmann transport, 3 runs (4 atoms, 3 bands): from 10 s (225 irreducible k-points) to 13 s (1,428 irreducible k-points) on 4 vCPUs, summing to 35 s.", "Together these used 8.5 vCPU-minutes."]}}